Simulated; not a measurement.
{"formula": "ZrTiO4", "space_group": "P2/c", "property": "quasiparticle band gap", "method": {"name": "G₀W₀ from r²SCAN with the DFT code's correction for the incomplete basis, without phonons or spin–orbit coupling, but for the values that name the coupling", "program": "The DFT code, with the basis correction from", "known_error": "In our tests on 28 compounds of Ti, V or Cr, G₀W₀ from r²SCAN with the basis correction and the self-energy's diagonal alone missed 9 measured band gaps by 0.3 eV on average (by 6% in the median) and by 0.9 at worst, and was too wide in 7 and too narrow in 2. It lay from 0.27 eV below to 2.61 eV above the 19 measured optical gaps, which excitons can lower, and differed from them by 32% in the median. Spin–orbit coupling was included in 24 of those tests."}, "notes": ["For the gap with spin–orbit coupling, each band edge is moved as the coupling moves it in r²SCAN.", "Excitons absorb light below this gap: by some tens of meV in a covalent semiconductor, by up to several tenths of an eV in an oxide, and by 1 to 4 eV where molecular ions or separate groups, such as NO₂⁻ or VO₄³⁻, hold them.", "Coordinates of k are in the reciprocal axes of the conventional cell."], "values": {"band_gap_eV": 4.79, "gap_type": "indirect", "valence_top_at": "Γ", "conduction_bottom_at": "near k = (0.41, 0.5, 0.41)", "least_direct_gap_eV": 5.11, "least_direct_gap_at": "near k = (0.1, 0.5, 0.14)", "numerical_error_eV": 0.25, "quasiparticle_weight_at_valence_top": 0.75, "quasiparticle_weight_at_conduction_bottom": 0.75, "gap_between_the_same_states_in_r²SCAN_eV": 3.49, "gap_between_the_same_states_with_bare_exchange_eV": 16.0, "band_gap_with_spin_orbit_eV": 4.78, "least_direct_gap_with_spin_orbit_eV": 5.11}, "measured": ["Measured on ZrTiO4 (alloy, Pbcn): band gap 3.65 eV (diffuse reflectance at room temperature)."], "structure": {"cell": {"a": 4.901, "b": 5.186, "c": 5.047, "beta": 97.34}, "sites": [["Zr", "2e", 0, 0.237, 0.25], ["Ti", "2f", 0.5, 0.6948, 0.25], ["O", "4g", 0.239, 0.0776, 0.5915], ["O", "4g", 0.2558, 0.4355, 0.9941]], "relaxed_in": "r²SCAN", "starting_structure": "a calculated one from the Alexandria database"}, "ground_state": {"method": "r²SCAN", "program": "dft", "energy_above_hull_meV_per_atom": 5, "band_gap_eV": 3.49, "magnetic_order": "none"}, "notes_on_the_results": {"notes": ["On 54 k-points, with the screening and the empty bands cut off at 100 eV, G₀W₀'s gap is an unconverged 4.80 eV between the final edge states. Extrapolating the mesh, from 32 and 54 points, changes that by 0.00 eV. The DFT code's own correction for the incomplete basis, taken from two further runs on that finer mesh, one without it and one with it and with the program's own choice of bands and screening cutoff, changes it by −0.01 eV. An edge lies between the mesh's points, where the correction is interpolated. The numerical error is about ±0.25 eV, mostly from the basis. The basis's share of that error isn't measured for this crystal, but is taken as 40% of the correction, and at least 0.25 eV.", "The compact d levels of Ti converge very slowly with the basis in GW, so where they form a band edge, the gap rests on the DFT code's correction for that basis, and may be off by a few tenths of an eV. Its accuracy isn't established for Ti, where the error may be larger.", "Spin–orbit coupling changes r²SCAN's gap by under 0.02 eV.", "As is usual, this G₀W₀ takes only the self-energy's diagonal, and linearises the quasiparticle equation. The weights Z are from the runs without the basis correction.", "The DFT code gives the quasiparticle levels and their correction for the basis, and our own scripts extrapolate them in k-points and interpolate them onto a denser mesh of k-points."]}, "run_times": {"this_property": ["G₀W₀@r²SCAN quasiparticle energies with their ground state (12 atoms, 32 k-points, 337 bands, 100 eV screening cutoff): 62 s on 4 vCPUs (Intel Xeon).", "G₀W₀@r²SCAN quasiparticle energies with their ground state (12 atoms, 54 k-points, 337 bands, 100 eV screening cutoff): 23 s on 16 vCPUs (AMD EPYC).", "r²SCAN single point with band energies, 2 runs (12 atoms, 90 k-points): 8 s (bands at 2 k-points) and 10 s (bands at 26 k-points) on 4 vCPUs (AMD EPYC).", "G₀W₀@r²SCAN quasiparticle energies without the basis correction, with their ground state (12 atoms, 54 k-points, 337 bands, 100 eV screening cutoff): 90 s on 4 vCPUs (Intel Xeon).", "G₀W₀@r²SCAN quasiparticle energies with the basis correction, with their ground state (12 atoms, 54 k-points, 265 bands, 100 eV screening cutoff): 91 s on 4 vCPUs (Intel Xeon).", "r²SCAN+SOC single point with band energies (12 atoms, 90 k-points, with a search for the band edges over many further k-points): 9 s on 16 vCPUs (AMD EPYC).", "Together these used 26 vCPU-minutes."]}}